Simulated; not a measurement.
{"formula": "C5H3ClCuNS", "space_group": "P2_1/c", "property": "refractive index and optical absorption", "method": {"name": "r²SCAN+rVV10 by independent particles, moved to HSE06's gap, without excitons, local fields, phonons or spin–orbit coupling", "program": "dft", "known_error": "In our tests on 54 crystals with direct gaps over 1.2 eV, it missed the refractive index measured below the gap by 3% on average, while Abbe numbers were about a quarter too high, and absorption near the edge was often only half the measured."}, "notes": ["Local fields would lower the index and the absorption most for light polarised perpendicular to its layers. In our tests on four layered semiconductors, that index less the one within the layers was 0.2 to 0.6 too high, so a large birefringence may be half the real one, and a small one many times too small or of the wrong sign.", "The onsets share the error of HSE06's gap. In our tests on 80 compounds of Cu or Ag, HSE06 missed the measured gap by 0.35 eV on average, and was usually too narrow.", "Coordinates of k are in the reciprocal axes of the conventional cell.", "The remaining notes are on the crystal's structure and ground state.", "r²SCAN+rVV10 puts Cu's and Ag's filled d levels too high, so such a compound's gap is typically 0.6 to 1.1 eV too narrow, and can close."], "structure": {"cell": {"a": 13.53, "b": 5.855, "c": 7.227, "beta": 98.77}, "sites": [["Cu", "4e", 0.0241, 0.1957, 0.0789], ["C", "4e", 0.167, 0.6451, 0.7302], ["C", "4e", 0.2385, 0.2098, 0.1889], ["C", "4e", 0.2567, 0.7192, 0.8364], ["C", "4e", 0.3296, 0.1399, 0.2854], ["C", "4e", 0.3392, 0.5777, 0.8643], ["N", "4e", 0.158, 0.0722, 0.1641], ["H", "4e", 0.2277, 0.1199, 0.6308], ["H", "4e", 0.261, 0.6102, 0.3945], ["H", "4e", 0.4092, 0.634, 0.9442], ["S", "4e", 0.0658, 0.6677, 0.1784], ["Cl", "4e", 0.4297, 0.1718, 0.8126]], "relaxed_in": "r²SCAN+rVV10", "starting_structure": "a measured one from the Crystallography Open Database"}, "values": {"refractive_index_at_long_wavelengths": 2.18, "electronic_permittivity": 4.75, "refractive_index_at_589_nm": 2.47, "refractive_index_at_589_nm_by_polarisation": {"at 5° from c": 2.01, "along b": 2.54, "nearly perpendicular to the bc plane": 2.8}, "birefringence_at_long_wavelengths": 0.512, "birefringence_at_589_nm": 0.783, "abbe_number": null, "onset_of_direct_absorption_at_1_per_μm_eV": 2.27, "onset_above_band_gap_eV": 0.01, "onset_of_direct_absorption_at_10_per_μm_eV": 2.47, "direct_absorption_at_589_nm_per_μm": 0, "efficiency_of_an_ideal_solar_cell_0.5_μm_thick_by_direct_absorption_percent": 16.8}, "ground_state": {"method": "r²SCAN+rVV10", "program": "dft", "energy_above_hull_meV_per_atom": 314, "magnetic_order": "none"}, "notes_on_the_results": {"notes": ["Every transition is moved up by 0.85 eV, which makes the least direct gap 2.27 eV, as in HSE06. That is also its band gap, to within 0.02 eV.", "The transition across r²SCAN+rVV10's least direct gap, at a point near k = (0, 0.24, 0), is weak: its Kane energy 2|p|²/m is 0.16 eV, as a mean over polarisations. The first transition at that point whose mean Kane energy is 1 eV or more lies 2.72 eV higher.", "Some polarisation reaches 1 per μm at 2.27 eV, and at 2.57 eV all of them do, a spread of 0.30 eV. The first polarisation lies along b and the last perpendicular to the ab plane, 90° apart.", "Up to 9 eV, the mean ε₂, smoothed by 0.1 eV, has 5 peaks, of which the lowest in energy and the most prominent are 3.4 at 2.7 eV, 3.4 at 3.3 eV, 4.4 at 5.1 eV and 4.4 at 5.8 eV.", "The mean index rises by 0.2899 from 656 to 486 nm, for an Abbe number of 5.1, which doesn't count, since the crystal absorbs at or near those wavelengths.", "Sunlight (AM1.5G) offers 9.6 mA/cm² above the band gap of 2.26 eV, of which a film 500 nm thick on a mirror, with no reflection at its front, absorbs 9.3. With only the radiative loss of a perfect absorber with that gap, a film's efficiency would be 16.8%.", "The remaining notes are on the crystal's structure and ground state.", "Its volume ends 6% smaller than in the measured structure from which it began. The calculation leaves out thermal and zero-point expansion."]}, "run_times": {"this_property": ["HSE06 single point with band energies (48 atoms, 32 k-points, bands at 5 k-points): 45 s on 32 vCPUs (AMD EPYC).", "r²SCAN+rVV10 single point with independent-particle optics (48 atoms, 32 k-points, 16-point k-mesh for the optics, 249 bands, k·p interpolation between the k-points): 40 s on 16 vCPUs (AMD EPYC).", "r²SCAN+rVV10 single point with independent-particle optics (48 atoms, 32 k-points, 1 k-point for the optics, 59 empty bands): 30 s on 16 vCPUs (AMD EPYC).", "Together these used 43 vCPU-minutes."]}}